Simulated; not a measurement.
{"material": "RuB₂ on Ge(001)", "family": "metallic compounds on silicon and germanium", "design": {"semiconductor": "Ge", "face": "(001)", "contact": "RuB2"}, "name": "RuB₂ on Ge(001)", "semiconductor": "Ge", "semiconductor_face": "(001)", "contact": "RuB2", "contact_structure": "relaxed from COD 1510818", "contact_space_group": "Pmmn", "spin": "none, so any magnetic order is left out", "terminating_element": null, "segregated_element": null, "method": "Periodic cells of alternating semiconductor and contact, each with two interfaces and its own orientation of the contact, which takes the strain. The learned potential PET-MAD chose each cell's endings and arrangement. Our DFT code then relaxed all but the semiconductor's middle in r²SCAN (PAW, 480 eV). A barrier joins r²SCAN's Fermi level to the bulk's HSE06 band edges through the electrostatic potential in that middle, with spin–orbit coupling in the valence edge. It and the interface energy are means of the cell's two interfaces. The interface energy is against the bulk semiconductor and the strained contact, whose strain energy is the learned potential's, at the chemical potentials given, and against the pure element for any added atoms. A relaxation has settled once its forces are under 0.12 eV/Å and the next step promises under 0.03 eV, or once they are under 0.35 eV/Å and two steps have gained under 0.03 eV.", "check_against_measurements": {"summary": "This method failed its comparison with measurements on such contacts. Against published barriers of 12 compound contacts on Si and Ge, half of them sputtered nitrides and most with one reading, it was 0.30 eV off (root mean square). The difference between two contacts was 0.36 eV off, which is worse than the 0.26 eV of predicting none, and had the right sign in only 7 of 18 pairs that differ by 0.2 eV or more. Three of the nitrides, including the worst miss, had an amorphous layer at the interface, which the calculation lacks, but it fails without them too. SiGe and interface energies are unchecked. So these values are this method's, and aren't known to be a real contact's.", "properties": {}}, "known_limit": "In the comparison with measurements, six of the seven contacts on Ge whose electron barriers were calculated under 0.35 eV measure 0.49 to 0.60 eV. So a low calculated electron barrier on Ge, or a high one for holes, is probably not a real contact's.", "notes": ["every interface is clean and at 0 K; the search lets the outer 3 to 4 Å of each crystal mix, which for a reactive metal can take up most or all of the contact, as that may be only 11 Å thick", "the search is short and can miss the lowest arrangement, and the barriers have no image lowering or band bending", "the k-mesh is shifted to leave out the zone's centre, so states at a band's very edge aren't sampled; a negative barrier means that the Fermi level lies in the band, and its size is rough", "VASP supplied the band edges' small steps from the k-mesh to the true extrema, and the spin–orbit shift"], "caution": "Some of these results are doubtful; see the notes after them.", "electron_barrier_eV": 0.54, "hole_barrier_eV": 0.11, "hse06_band_gap_eV": 0.65, "interface_energy_J_per_m2": 1.45, "values_are": "means over the cells", "cells_without_a_result": 0, "barrier_standard_error_eV": 0.08, "barrier_standard_error_is": "from the 0.14 eV by which such a contact's cells usually scatter", "chemical_potentials_against_the_elements_eV": {"Ge": 0.0, "Ru": -0.47, "B": -0.23}, "cells": [{"contact_face": "(001)", "contact_strains_percent": [1.9, -1.1], "area_angstrom2": 80.5, "formula": "B72Ge83Ru45", "electron_barrier_eV": 0.5, "hole_barrier_eV": 0.15, "interface_energy_J_per_m2": 1.49, "rough_electron_barriers_at_the_semiconductors_upper_and_lower_faces_from_the_field_in_its_middle_eV": [0.42, 0.57], "k_mesh": [6, 2, 1], "largest_force_eV_per_angstrom": 0.082, "relaxation_settled": true, "thickest_mixed_layer_angstrom": 0.2, "contact_atoms": 117, "contact_atoms_over_3.6_angstrom_from_the_semiconductors": 69, "structure_from_the_learned_potential": {"lattice_angstrom": [[4.013, 4.013, 0.0], [-12.04, 8.027, 0.0], [2.485, 0.071, 36.363]], "species": ["B", "B", "B", "B", "B", "B", "B", "B", "B", "B", "B", "B", "B", "B", "B", "B", "B", "B", "B", "B", "B", "B", "B", "B", "Ru", "Ru", "Ru", "Ru", "Ru", "Ru", "Ge", "Ge", "Ge", "Ru", "Ru", "Ru", "Ge", "Ge", "Ge", "Ge", "Ge", "Ge", "Ge", "Ge", "Ge", "Ge", "Ge", "Ge", "Ge", "Ge", "Ge", "Ge", "Ge", "Ge", "Ge", "Ge", "Ge", "Ge", "Ge", "Ge", "Ge", "Ge", "Ge", "Ge", "Ge", "Ge", "Ge", "Ge", "Ge", "Ge", "Ge", "Ge", "Ge", "Ge", "Ge", "Ge", "Ge", "Ge", "Ge", "Ge", "Ge", "Ge", "Ge", "Ge", "Ge", "Ge", "Ge", "Ge", "Ge", "Ge", "Ge", "Ge", "Ge", "Ge", "Ge", "Ge", "Ge", "Ge", "Ge", "Ge", "Ge", "Ge", "Ge", "Ge", "Ge", "Ge", "Ge", "Ge", "Ge", "Ge", "Ge", "Ge", "Ge", "Ge", "Ge", "Ge", "Ru", "Ru", "Ru", "Ru", "Ru", "Ru", "Ru", "Ru", "Ru", "Ru", "Ru", "Ru", "B", "B", "B", "B", "B", "B", "B", "B", "B", "B", "B", "B", "B", "B", "B", "B", "B", "B", "B", "B", "B", "B", "B", "B", "Ru", "Ru", "Ru", "Ru", "Ru", "Ru", "Ru", "Ru", "Ru", "Ru", "Ru", "Ru", "B", "B", "B", "B", "B", "B", "B", "B", "B", "B", "B", "B", "B", "B", "B", "B", "B", "B", "B", "B", "B", "B", "B", "B", "Ru", "Ru", "Ru", "Ru", "Ru", "Ru", "Ru", "Ru", "Ru", "Ru", "Ru", "Ru"], "cartesian_positions_angstrom": [[-9.514, 8.951, -14.456], [-8.203, 7.608, -14.448], [-7.513, 10.944, -14.441], [-6.18, 5.598, -14.418], [-4.858, 4.275, -14.409], [-2.82, 2.266, -14.407], [2.504, 4.954, -14.413], [-6.192, 9.626, -14.418], [-0.833, 4.256, -14.402], [-4.171, 7.6, -14.397], [0.502, 2.954, -14.403], [-2.843, 6.292, -14.384], [-10.861, 8.302, -13.41], [-0.186, 5.616, -13.351], [-3.541, 8.965, -13.342], [-0.119, 1.584, -13.337], [-8.844, 6.247, -13.334], [-1.482, 6.934, -13.304], [-8.892, 10.323, -13.297], [-6.84, 8.246, -13.28], [-3.485, 4.924, -13.24], [-5.534, 6.985, -13.246], [-2.186, 3.636, -13.238], [1.852, 3.599, -13.254], [-8.859, 8.292, -12.547], [-5.515, 4.97, -12.5], [-0.162, 3.613, -12.488], [-2.143, 1.611, -12.479], [-6.871, 10.275, -12.491], [-3.519, 6.943, -12.463], [0.354, 0.508, -11.492], [-0.496, 6.371, -11.396], [-7.88, 5.766, -11.38], [2.53, 2.958, -11.362], [-2.923, 4.216, -11.338], [-6.28, 7.59, -11.324], [-8.24, 9.151, -10.31], [-4.949, 5.803, -10.16], [-1.508, 2.394, -10.092], [-5.882, 10.028, -9.928], [-2.419, 6.275, -9.844], [0.964, 2.037, -9.686], [2.093, 4.22, -8.812], [-5.963, 7.908, -8.629], [-2.09, 4.213, -8.507], [-5.99, 4.223, -8.462], [-10.008, 8.065, -8.474], [0.065, 4.087, -7.242], [3.96, 3.951, -7.131], [-4.018, 8.062, -7.098], [-7.955, 7.999, -7.108], [-4.026, 3.972, -7.034], [0.001, 2.027, -5.755], [-8.036, 6.028, -5.658], [-8.027, 10.005, -5.677], [0.008, 5.982, -5.664], [-4.006, 6.026, -5.68], [-6.02, 10.033, -4.257], [-2.007, 6.02, -4.257], [-6.02, 6.02, -4.257], [2.007, 2.007, -4.257], [-2.007, 2.007, -4.257], [-10.033, 8.027, -2.838], [-2.007, 8.027, -2.838], [-6.02, 8.027, -2.838], [2.007, 4.013, -2.838], [-2.007, 4.013, -2.838], [-4.013, 8.027, -1.419], [0.0, 4.013, -1.419], [-4.013, 4.013, -1.419], [-8.027, 8.027, -1.419], [4.013, 4.013, -1.419], [-8.027, 6.02, 0.0], [0.0, 6.02, 0.0], [-4.013, 6.02, 0.0], [-8.027, 10.033, 0.0], [0.0, 2.007, 0.0], [-2.007, 6.02, 1.419], [2.007, 2.007, 1.419], [-2.007, 2.007, 1.419], [-6.02, 6.02, 1.419], [-6.02, 10.033, 1.419], [-2.007, 8.027, 2.838], [2.007, 4.013, 2.838], [-2.007, 4.013, 2.838], [-6.02, 8.027, 2.838], [-10.033, 8.027, 2.838], [0.0, 4.013, 4.257], [-8.027, 8.027, 4.257], [4.013, 4.013, 4.257], [-4.013, 4.013, 4.257], [-4.013, 8.027, 4.257], [-0.017, 6.029, 5.706], [-8.024, 10.032, 5.701], [0.014, 2.009, 5.669], [-4.002, 6.01, 5.706], [-8.044, 6.016, 5.67], [-1.988, 1.979, 7.08], [-6.046, 6.038, 7.081], [1.992, 2.131, 7.129], [-6.006, 9.9, 7.138], [-2.011, 6.014, 7.203], [-10.044, 8.025, 8.36], [-6.091, 4.09, 8.547], [-1.952, 3.926, 8.547], [1.84, 4.136, 8.714], [-5.874, 7.89, 8.721], [-4.022, 4.003, 9.903], [0.02, 0.196, 9.985], [-8.082, 7.831, 9.988], [-9.68, 9.787, 10.667], [-6.422, 10.282, 10.672], [0.642, 5.372, 10.808], [-4.672, 6.671, 10.806], [-1.209, 3.378, 10.859], [-6.838, 4.655, 10.856], [-8.367, 6.298, 11.913], [0.299, 1.719, 11.918], [-6.394, 8.259, 11.971], [-2.978, 5.095, 11.934], [-1.07, 6.933, 11.937], [2.35, 3.774, 11.983], [-2.36, 2.371, 13.072], [-5.697, 5.653, 13.068], [-9.058, 9.034, 13.081], [-3.706, 7.681, 13.076], [-0.336, 4.357, 13.082], [-7.032, 11.032, 13.083], [-7.026, 8.987, 13.842], [2.98, 3.047, 13.851], [-9.009, 7.0, 13.847], [0.949, 1.023, 13.852], [-0.37, 6.389, 13.867], [-3.674, 5.645, 13.865], [-1.663, 7.651, 13.87], [-2.38, 4.384, 13.872], [-5.73, 7.698, 13.892], [1.684, 4.339, 13.899], [-7.736, 5.707, 13.894], [-0.323, 2.316, 13.9], [-9.71, 9.694, 14.984], [-6.377, 10.37, 14.982], [-8.385, 8.36, 14.99], [-7.701, 11.703, 14.996], [-3.016, 3.01, 15.003], [-5.042, 5.013, 14.998], [-6.363, 6.33, 15.0], [-1.697, 1.694, 15.005], [-1.008, 5.008, 15.009], [-3.038, 7.028, 15.004], [-4.359, 8.347, 15.008], [0.312, 3.689, 15.013], [-8.383, 6.354, 15.851], [0.325, 1.672, 15.856], [-3.028, 5.018, 15.849], [-6.375, 8.358, 15.843], [2.331, 3.68, 15.851], [-1.016, 7.02, 15.85], [-9.054, 9.03, 17.061], [-0.356, 4.346, 17.08], [-3.697, 7.685, 17.073], [-7.046, 11.036, 17.064], [-2.364, 2.34, 17.076], [-5.704, 5.677, 17.068], [-9.037, 7.004, 17.911], [-0.34, 2.326, 17.923], [-3.682, 5.666, 17.919], [-7.027, 9.013, 17.906], [1.667, 4.331, 17.923], [-1.676, 7.668, 17.922], [-7.727, 5.692, 17.913], [0.968, 1.015, 17.917], [-2.374, 4.359, 17.923], [-5.718, 7.701, 17.909], [2.975, 3.024, 17.916], [-0.369, 6.363, 17.926], [-8.394, 8.372, 19.009], [0.298, 3.694, 19.037], [-3.043, 7.033, 19.031], [-6.39, 10.381, 19.019], [-1.706, 1.685, 19.029], [-5.05, 5.024, 19.022], [-6.361, 6.336, 19.016], [-9.707, 9.688, 19.015], [-1.007, 4.999, 19.041], [-4.351, 8.342, 19.026], [-7.698, 11.69, 19.024], [-3.017, 2.994, 19.032], [-8.379, 6.353, 19.865], [0.316, 1.672, 19.875], [-3.031, 5.013, 19.877], [-6.373, 8.357, 19.857], [2.323, 3.676, 19.879], [-1.02, 7.021, 19.884], [-9.06, 9.042, 21.05], [-0.359, 4.351, 21.12], [-3.698, 7.676, 21.105], [-7.048, 11.045, 21.092], [-2.365, 2.338, 21.078], [-5.712, 5.669, 21.06]]}, "structure_relaxed_in_r2scan": {"lattice_angstrom": [[4.013, 4.013, 0.0], [-12.04, 8.027, 0.0], [2.524, 0.064, 36.36]], "species": ["B", "B", "B", "B", "B", "B", "B", "B", "B", "B", "B", "B", "B", "B", "B", "B", "B", "B", "B", "B", "B", "B", "B", "B", "Ru", "Ru", "Ru", "Ru", "Ru", "Ru", "Ge", "Ge", "Ge", "Ru", "Ru", "Ru", "Ge", "Ge", "Ge", "Ge", "Ge", "Ge", "Ge", "Ge", "Ge", "Ge", "Ge", "Ge", "Ge", "Ge", "Ge", "Ge", "Ge", "Ge", "Ge", "Ge", "Ge", "Ge", "Ge", "Ge", "Ge", "Ge", "Ge", "Ge", "Ge", "Ge", "Ge", "Ge", "Ge", "Ge", "Ge", "Ge", "Ge", "Ge", "Ge", "Ge", "Ge", "Ge", "Ge", "Ge", "Ge", "Ge", "Ge", "Ge", "Ge", "Ge", "Ge", "Ge", "Ge", "Ge", "Ge", "Ge", "Ge", "Ge", "Ge", "Ge", "Ge", "Ge", "Ge", "Ge", "Ge", "Ge", "Ge", "Ge", "Ge", "Ge", "Ge", "Ge", "Ge", "Ge", "Ge", "Ge", "Ge", "Ge", "Ge", "Ge", "Ru", "Ru", "Ru", "Ru", "Ru", "Ru", "Ru", "Ru", "Ru", "Ru", "Ru", "Ru", "B", "B", "B", "B", "B", "B", "B", "B", "B", "B", "B", "B", "B", "B", "B", "B", "B", "B", "B", "B", "B", "B", "B", "B", "Ru", "Ru", "Ru", "Ru", "Ru", "Ru", "Ru", "Ru", "Ru", "Ru", "Ru", "Ru", "B", "B", "B", "B", "B", "B", "B", "B", "B", "B", "B", "B", "B", "B", "B", "B", "B", "B", "B", "B", "B", "B", "B", "B", "Ru", "Ru", "Ru", "Ru", "Ru", "Ru", "Ru", "Ru", "Ru", "Ru", "Ru", "Ru"], "cartesian_positions_angstrom": [[-9.539, 8.961, -14.47], [-8.231, 7.623, -14.458], [-7.542, 10.953, -14.449], [-6.219, 5.605, -14.449], [-4.899, 4.28, -14.433], [-2.865, 2.277, -14.444], [2.469, 4.961, -14.436], [-6.221, 9.635, -14.428], [-0.877, 4.262, -14.432], [-4.206, 7.61, -14.424], [0.467, 2.96, -14.431], [-2.881, 6.29, -14.415], [-10.883, 8.315, -13.404], [-0.225, 5.629, -13.38], [-3.572, 8.972, -13.357], [-0.145, 1.579, -13.343], [-8.872, 6.264, -13.343], [-1.532, 6.939, -13.332], [-8.93, 10.339, -13.31], [-6.852, 8.254, -13.292], [-3.515, 4.913, -13.266], [-5.584, 6.987, -13.287], [-2.217, 3.637, -13.292], [1.802, 3.612, -13.31], [-8.865, 8.323, -12.556], [-5.54, 4.986, -12.528], [-0.209, 3.617, -12.521], [-2.191, 1.622, -12.511], [-6.899, 10.288, -12.507], [-3.591, 6.924, -12.512], [0.336, 0.512, -11.481], [-0.586, 6.38, -11.428], [-7.984, 5.759, -11.382], [2.453, 3.005, -11.392], [-2.89, 4.2, -11.34], [-6.252, 7.553, -11.322], [-8.293, 9.196, -10.283], [-4.89, 5.808, -10.146], [-1.562, 2.381, -10.064], [-6.037, 10.023, -9.776], [-2.472, 6.185, -9.684], [0.908, 2.061, -9.674], [2.132, 4.19, -8.836], [-6.001, 7.862, -8.596], [-2.074, 4.159, -8.4], [-5.936, 4.212, -8.483], [-9.984, 8.098, -8.437], [0.11, 4.055, -7.227], [3.981, 3.943, -7.118], [-4.013, 8.077, -7.134], [-7.963, 7.988, -7.055], [-4.035, 3.984, -6.981], [0.005, 2.008, -5.746], [-8.034, 6.006, -5.646], [-8.024, 10.002, -5.66], [0.011, 5.968, -5.652], [-3.999, 6.058, -5.675], [-6.02, 10.033, -4.257], [-2.007, 6.02, -4.257], [-6.02, 6.02, -4.257], [2.007, 2.007, -4.257], [-2.007, 2.007, -4.257], [-10.033, 8.027, -2.838], [-2.007, 8.027, -2.838], [-6.02, 8.027, -2.838], [2.007, 4.013, -2.838], [-2.007, 4.013, -2.838], [-4.013, 8.027, -1.419], [0.0, 4.013, -1.419], [-4.013, 4.013, -1.419], [-8.027, 8.027, -1.419], [4.013, 4.013, -1.419], [-8.027, 6.02, 0.0], [0.0, 6.02, 0.0], [-4.013, 6.02, 0.0], [-8.027, 10.033, 0.0], [0.0, 2.007, 0.0], [-2.007, 6.02, 1.419], [2.007, 2.007, 1.419], [-2.007, 2.007, 1.419], [-6.02, 6.02, 1.419], [-6.02, 10.033, 1.419], [-2.007, 8.027, 2.838], [2.007, 4.013, 2.838], [-2.007, 4.013, 2.838], [-6.02, 8.027, 2.838], [-10.033, 8.027, 2.838], [0.0, 4.013, 4.257], [-8.027, 8.027, 4.257], [4.013, 4.013, 4.257], [-4.013, 4.013, 4.257], [-4.013, 8.027, 4.257], [-0.023, 6.03, 5.717], [-8.025, 10.034, 5.666], [0.012, 2.015, 5.662], [-3.995, 6.01, 5.717], [-8.043, 6.011, 5.664], [-1.984, 1.979, 7.082], [-6.048, 6.046, 7.083], [2.007, 2.138, 7.094], [-6.022, 9.904, 7.103], [-2.011, 6.019, 7.247], [-10.036, 8.032, 8.248], [-6.087, 4.115, 8.577], [-1.958, 3.909, 8.578], [1.875, 4.11, 8.705], [-5.904, 7.925, 8.712], [-4.024, 4.008, 9.909], [0.094, 0.249, 9.858], [-8.139, 7.777, 9.869], [-9.576, 9.759, 10.669], [-6.515, 10.311, 10.671], [0.632, 5.405, 10.829], [-4.669, 6.625, 10.827], [-1.158, 3.323, 10.874], [-6.896, 4.701, 10.873], [-8.438, 6.4, 11.887], [0.377, 1.621, 11.887], [-6.439, 8.249, 11.952], [-2.911, 5.13, 11.906], [-1.13, 6.902, 11.905], [2.404, 3.787, 11.963], [-2.334, 2.379, 13.057], [-5.722, 5.641, 13.054], [-9.066, 9.024, 13.095], [-3.725, 7.688, 13.064], [-0.319, 4.344, 13.068], [-7.018, 11.037, 13.096], [-7.03, 8.979, 13.837], [2.987, 3.054, 13.843], [-9.015, 7.0, 13.865], [0.958, 1.02, 13.866], [-0.361, 6.379, 13.828], [-3.683, 5.654, 13.827], [-1.68, 7.642, 13.834], [-2.363, 4.39, 13.836], [-5.74, 7.686, 13.856], [1.696, 4.346, 13.861], [-7.753, 5.718, 13.845], [-0.306, 2.302, 13.847], [-9.706, 9.701, 14.986], [-6.378, 10.36, 14.987], [-8.381, 8.361, 14.992], [-7.703, 11.699, 14.995], [-3.017, 3.014, 14.969], [-5.04, 5.005, 14.966], [-6.376, 6.321, 14.977], [-1.683, 1.699, 14.981], [-1.003, 5.007, 14.981], [-3.041, 7.026, 14.978], [-4.369, 8.35, 14.982], [0.325, 3.683, 14.985], [-8.381, 6.34, 15.84], [0.323, 1.68, 15.841], [-3.03, 5.02, 15.82], [-6.372, 8.345, 15.833], [2.328, 3.688, 15.837], [-1.015, 7.013, 15.82], [-9.046, 9.031, 17.052], [-0.351, 4.345, 17.055], [-3.693, 7.686, 17.051], [-7.039, 11.033, 17.053], [-2.358, 2.341, 17.05], [-5.7, 5.674, 17.046], [-9.036, 7.008, 17.895], [-0.34, 2.331, 17.9], [-3.684, 5.671, 17.893], [-7.027, 9.015, 17.892], [1.664, 4.337, 17.899], [-1.677, 7.671, 17.894], [-7.718, 5.688, 17.897], [0.977, 1.012, 17.899], [-2.368, 4.359, 17.892], [-5.707, 7.694, 17.89], [2.984, 3.021, 17.898], [-0.361, 6.361, 17.896], [-8.384, 8.367, 18.997], [0.307, 3.69, 19.012], [-3.036, 7.029, 19.006], [-6.378, 10.372, 19.002], [-1.701, 1.682, 19.002], [-5.042, 5.018, 18.998], [-6.36, 6.337, 18.995], [-9.707, 9.689, 18.999], [-1.012, 5.002, 19.009], [-4.353, 8.346, 19.006], [-7.7, 11.696, 19.006], [-3.02, 3.0, 19.0], [-8.376, 6.354, 19.849], [0.317, 1.673, 19.852], [-3.03, 5.013, 19.848], [-6.369, 8.353, 19.84], [2.325, 3.677, 19.856], [-1.017, 7.018, 19.857], [-9.046, 9.037, 21.049], [-0.366, 4.349, 21.081], [-3.691, 7.684, 21.079], [-7.034, 11.038, 21.064], [-2.364, 2.334, 21.057], [-5.706, 5.676, 21.049]]}}, {"contact_face": "(001)", "contact_strains_percent": [4.3, -3.4], "area_angstrom2": 80.5, "formula": "B96Ge78Ru51", "electron_barrier_eV": 0.53, "hole_barrier_eV": 0.13, "interface_energy_J_per_m2": 1.32, "rough_electron_barriers_at_the_semiconductors_upper_and_lower_faces_from_the_field_in_its_middle_eV": [0.6, 0.45], "depth_of_the_deepest_atom_whose_bonding_differs_from_the_bulks_angstrom": 4.1, "k_mesh": [4, 4, 1], "largest_force_eV_per_angstrom": 0.052, "relaxation_settled": true, "thickest_mixed_layer_angstrom": 0.2, "contact_atoms": 147, "contact_atoms_over_3.6_angstrom_from_the_semiconductors": 94, "structure_from_the_learned_potential": {"lattice_angstrom": [[4.013, 8.027, 0.0], [-8.027, 4.013, 0.0], [-0.364, -4.169, 38.443]], "species": ["Ru", "Ru", "Ru", "Ru", "Ru", "Ru", "B", "B", "B", "B", "B", "B", "B", "B", "B", "B", "B", "B", "B", "B", "B", "B", "B", "B", "B", "B", "B", "B", "B", "B", "Ru", "Ru", "Ru", "Ru", "Ru", "Ru", "Ge", "Ge", "Ge", "Ge", "Ru", "Ge", "Ge", "Ge", "Ge", "Ge", "Ge", "Ge", "Ge", "Ge", "Ge", "Ge", "Ge", "Ge", "Ge", "Ge", "Ge", "Ge", "Ge", "Ge", "Ge", "Ge", "Ge", "Ge", "Ge", "Ge", "Ge", "Ge", "Ge", "Ge", "Ge", "Ge", "Ge", "Ge", "Ge", "Ge", "Ge", "Ge", "Ge", "Ge", "Ge", "Ge", "Ge", "Ge", "Ge", "Ge", "Ge", "Ge", "Ge", "Ge", "Ge", "Ge", "Ge", "Ge", "Ge", "Ge", "Ge", "Ge", "Ge", "Ge", "Ge", "Ge", "Ge", "Ge", "Ge", "Ge", "Ge", "Ge", "Ge", "Ge", "Ge", "Ru", "Ru", "Ge", "Ge", "Ge", "Ge", "Ru", "Ru", "Ru", "Ru", "Ru", "Ru", "B", "B", "B", "B", "B", "B", "B", "B", "B", "B", "B", "B", "B", "B", "B", "B", "B", "B", "B", "B", "B", "B", "B", "B", "Ru", "Ru", "Ru", "Ru", "Ru", "Ru", "Ru", "Ru", "Ru", "Ru", "Ru", "Ru", "B", "B", "B", "B", "B", "B", "B", "B", "B", "B", "B", "B", "B", "B", "B", "B", "B", "B", "B", "B", "B", "B", "B", "B", "Ru", "Ru", "Ru", "Ru", "Ru", "Ru", "Ru", "Ru", "Ru", "Ru", "Ru", "Ru", "B", "B", "B", "B", "B", "B", "B", "B", "B", "B", "B", "B", "B", "B", "B", "B", "B", "B", "B", "B", "B", "B", "B", "B", "Ru", "Ru", "Ru", "Ru", "Ru", "Ru"], "cartesian_positions_angstrom": [[-2.657, 8.695, -13.945], [-3.998, 6.023, -13.948], [-5.339, 3.351, -13.947], [1.345, 6.681, -13.931], [-1.314, 1.351, -13.932], [0.016, 4.016, -13.88], [-3.175, 10.632, -13.056], [-0.804, 9.441, -13.054], [-1.847, 3.28, -13.03], [1.883, 4.753, -13.029], [-4.529, 7.927, -13.023], [3.2, 7.442, -13.035], [0.848, 8.619, -13.035], [0.546, 2.075, -13.018], [-3.462, 4.118, -13.022], [-0.51, 5.957, -13.018], [-5.838, 5.285, -13.008], [-2.152, 6.762, -13.003], [-3.497, 9.068, -12.024], [-4.495, 2.98, -12.028], [2.17, 6.284, -11.978], [-2.132, 1.751, -11.977], [-6.132, 3.768, -11.979], [-1.859, 8.278, -11.979], [-0.519, 0.923, -11.963], [0.556, 7.111, -11.959], [-4.746, 6.388, -11.921], [-3.243, 5.656, -11.92], [0.822, 3.603, -11.898], [-0.789, 4.429, -11.896], [-3.968, 11.009, -11.163], [-0.006, 9.069, -11.161], [-2.629, 3.723, -11.101], [-5.364, 8.322, -11.101], [-6.66, 5.723, -11.094], [-1.326, 6.327, -11.091], [-2.672, 8.956, -10.095], [-5.319, 3.097, -10.096], [1.19, 6.256, -10.069], [-1.152, 1.77, -10.068], [0.014, 4.012, -9.891], [-5.846, 7.244, -8.771], [-2.161, 4.798, -8.766], [2.004, 8.034, -8.582], [-5.959, 4.698, -8.349], [-2.056, 7.344, -8.354], [0.007, 4.016, -7.266], [-4.004, 12.009, -7.126], [-0.008, 8.057, -7.118], [-3.918, 4.155, -7.061], [-4.098, 7.89, -7.067], [-0.007, 10.087, -5.717], [-4.012, 6.024, -5.551], [-4.005, 9.984, -5.718], [-0.036, 2.033, -5.743], [0.04, 5.995, -5.74], [2.007, 6.02, -4.257], [-2.007, 2.007, -4.257], [-2.007, 6.02, -4.257], [-2.007, 10.033, -4.257], [-6.02, 6.02, -4.257], [2.007, 8.027, -2.838], [-2.007, 4.013, -2.838], [-2.007, 8.027, -2.838], [-6.02, 4.013, -2.838], [-6.02, 8.027, -2.838], [-4.013, 8.027, -1.419], [0.0, 0.0, -1.419], [0.0, 4.013, -1.419], [0.0, 8.027, -1.419], [-4.013, 4.013, -1.419], [-4.013, 10.033, 0.0], [0.0, 2.007, 0.0], [0.0, 6.02, 0.0], [0.0, 10.033, 0.0], [-4.013, 6.02, 0.0], [-2.007, 6.02, 1.419], [-2.007, 10.033, 1.419], [-6.02, 6.02, 1.419], [2.007, 6.02, 1.419], [-2.007, 2.007, 1.419], [-2.007, 8.027, 2.838], [-6.02, 4.013, 2.838], [-6.02, 8.027, 2.838], [2.007, 8.027, 2.838], [-2.007, 4.013, 2.838], [0.0, 4.013, 4.257], [0.0, 8.027, 4.257], [-4.013, 4.013, 4.257], [-4.013, 8.027, 4.257], [0.0, 0.0, 4.257], [0.01, 6.035, 5.699], [-0.034, 10.021, 5.698], [-3.953, 6.015, 5.668], [-4.095, 10.055, 5.662], [0.019, 1.985, 5.703], [-2.115, 10.078, 7.068], [-5.932, 6.047, 7.083], [-2.022, 1.868, 7.116], [-1.977, 5.979, 7.153], [1.977, 6.109, 7.171], [1.997, 4.055, 8.473], [-2.131, 8.067, 8.463], [-1.939, 3.882, 8.486], [-5.915, 4.06, 8.529], [2.014, 7.993, 8.798], [0.057, 3.454, 9.888], [-0.312, 8.878, 9.877], [-3.886, 3.342, 9.886], [-4.075, 8.22, 9.965], [0.145, 0.764, 10.023], [-5.766, 4.139, 11.311], [1.114, 7.661, 11.352], [-0.031, 5.44, 11.375], [-4.568, 6.349, 11.43], [-2.927, 9.91, 11.437], [-1.87, 2.005, 11.469], [-3.058, 4.479, 12.472], [0.99, 2.513, 12.477], [-1.636, 7.215, 12.496], [-0.372, 9.861, 12.502], [3.697, 7.925, 12.498], [2.337, 5.235, 12.509], [0.218, 7.945, 13.275], [-4.893, 3.773, 13.281], [-1.144, 5.24, 13.289], [1.842, 7.159, 13.3], [-6.499, 4.618, 13.299], [0.455, 4.467, 13.31], [-3.534, 6.469, 13.317], [-5.144, 7.289, 13.32], [-2.245, 9.127, 13.358], [-3.829, 9.96, 13.378], [-0.889, 1.815, 13.389], [-2.497, 2.593, 13.41], [-2.188, 4.129, 14.38], [-2.509, 7.613, 14.384], [-3.824, 4.942, 14.386], [0.174, 2.955, 14.388], [-0.861, 6.791, 14.388], [-4.864, 8.793, 14.394], [1.522, 5.605, 14.401], [-6.209, 6.148, 14.4], [-1.174, 10.288, 14.415], [-3.53, 11.494, 14.416], [2.862, 8.295, 14.421], [0.464, 9.463, 14.421], [-5.68, 4.214, 15.269], [0.994, 7.533, 15.276], [-0.335, 4.886, 15.295], [-4.354, 6.86, 15.298], [-3.013, 9.552, 15.321], [-1.681, 2.195, 15.334], [3.672, 7.881, 16.49], [-0.345, 9.882, 16.485], [2.336, 5.197, 16.479], [-1.683, 7.211, 16.474], [0.992, 2.531, 16.478], [-3.014, 4.533, 16.477], [-2.497, 2.601, 17.368], [-6.501, 4.608, 17.349], [0.184, 7.945, 17.35], [-3.833, 9.958, 17.365], [-1.154, 5.278, 17.352], [-5.168, 7.278, 17.354], [-0.863, 1.784, 17.369], [-4.88, 3.794, 17.349], [1.807, 7.133, 17.352], [-2.204, 9.14, 17.364], [0.473, 4.464, 17.352], [-3.542, 6.464, 17.353], [0.468, 9.477, 18.435], [-3.543, 11.487, 18.438], [-0.87, 6.804, 18.427], [-4.882, 8.809, 18.433], [-2.206, 4.129, 18.431], [-6.222, 6.135, 18.43], [2.861, 8.282, 18.44], [-1.154, 10.291, 18.436], [1.525, 5.607, 18.432], [-2.491, 7.614, 18.431], [0.185, 2.934, 18.435], [-3.827, 4.938, 18.429], [-1.679, 2.195, 19.31], [-5.69, 4.203, 19.301], [0.997, 7.545, 19.303], [-3.015, 9.553, 19.309], [-0.339, 4.872, 19.302], [-4.354, 6.875, 19.302], [3.668, 7.876, 20.517], [-0.346, 9.882, 20.509], [2.332, 5.201, 20.51], [-1.684, 7.208, 20.506], [0.99, 2.524, 20.509], [-3.02, 4.531, 20.506], [-2.493, 2.595, 21.384], [-6.507, 4.601, 21.382], [0.185, 7.948, 21.378], [-3.829, 9.956, 21.388], [-1.153, 5.272, 21.376], [-5.17, 7.279, 21.379], [-0.872, 1.782, 21.389], [-4.886, 3.79, 21.379], [1.806, 7.137, 21.383], [-2.208, 9.144, 21.383], [0.469, 4.46, 21.379], [-3.548, 6.466, 21.376], [0.469, 9.477, 22.458], [-3.548, 11.484, 22.471], [-0.868, 6.802, 22.45], [-4.88, 8.81, 22.457], [-2.205, 4.123, 22.452], [-6.222, 6.129, 22.456], [2.859, 8.282, 22.473], [-1.158, 10.289, 22.459], [1.52, 5.611, 22.457], [-2.497, 7.617, 22.452], [0.177, 2.93, 22.459], [-3.835, 4.937, 22.452], [-1.683, 2.193, 23.34], [-5.694, 4.198, 23.332], [0.996, 7.548, 23.332], [-3.016, 9.553, 23.34], [-0.341, 4.87, 23.331], [-4.357, 6.876, 23.33]]}, "structure_relaxed_in_r2scan": {"lattice_angstrom": [[4.013, 8.027, 0.0], [-8.027, 4.013, 0.0], [-0.353, -4.17, 38.431]], "species": ["Ru", "Ru", "Ru", "Ru", "Ru", "Ru", "B", "B", "B", "B", "B", "B", "B", "B", "B", "B", "B", "B", "B", "B", "B", "B", "B", "B", "B", "B", "B", "B", "B", "B", "Ru", "Ru", "Ru", "Ru", "Ru", "Ru", "Ge", "Ge", "Ge", "Ge", "Ru", "Ge", "Ge", "Ge", "Ge", "Ge", "Ge", "Ge", "Ge", "Ge", "Ge", "Ge", "Ge", "Ge", "Ge", "Ge", "Ge", "Ge", "Ge", "Ge", "Ge", "Ge", "Ge", "Ge", "Ge", "Ge", "Ge", "Ge", "Ge", "Ge", "Ge", "Ge", "Ge", "Ge", "Ge", "Ge", "Ge", "Ge", "Ge", "Ge", "Ge", "Ge", "Ge", "Ge", "Ge", "Ge", "Ge", "Ge", "Ge", "Ge", "Ge", "Ge", "Ge", "Ge", "Ge", "Ge", "Ge", "Ge", "Ge", "Ge", "Ge", "Ge", "Ge", "Ge", "Ge", "Ge", "Ge", "Ge", "Ge", "Ge", "Ge", "Ru", "Ru", "Ge", "Ge", "Ge", "Ge", "Ru", "Ru", "Ru", "Ru", "Ru", "Ru", "B", "B", "B", "B", "B", "B", "B", "B", "B", "B", "B", "B", "B", "B", "B", "B", "B", "B", "B", "B", "B", "B", "B", "B", "Ru", "Ru", "Ru", "Ru", "Ru", "Ru", "Ru", "Ru", "Ru", "Ru", "Ru", "Ru", "B", "B", "B", "B", "B", "B", "B", "B", "B", "B", "B", "B", "B", "B", "B", "B", "B", "B", "B", "B", "B", "B", "B", "B", "Ru", "Ru", "Ru", "Ru", "Ru", "Ru", "Ru", "Ru", "Ru", "Ru", "Ru", "Ru", "B", "B", "B", "B", "B", "B", "B", "B", "B", "B", "B", "B", "B", "B", "B", "B", "B", "B", "B", "B", "B", "B", "B", "B", "Ru", "Ru", "Ru", "Ru", "Ru", "Ru"], "cartesian_positions_angstrom": [[-2.66, 8.697, -13.925], [-4.003, 6.023, -13.918], [-5.346, 3.346, -13.926], [1.338, 6.688, -13.921], [-1.316, 1.343, -13.922], [0.011, 4.016, -13.895], [-3.17, 10.625, -13.038], [-0.821, 9.445, -13.039], [-1.841, 3.273, -13.032], [1.863, 4.758, -13.031], [-4.537, 7.917, -13.006], [3.196, 7.434, -13.028], [0.84, 8.624, -13.029], [0.54, 2.079, -13.016], [-3.467, 4.127, -13.008], [-0.518, 5.952, -13.016], [-5.833, 5.294, -12.993], [-2.172, 6.751, -12.992], [-3.508, 9.071, -11.995], [-4.498, 2.972, -12.0], [2.165, 6.293, -11.964], [-2.142, 1.738, -11.965], [-6.14, 3.773, -11.946], [-1.865, 8.271, -11.946], [-0.52, 0.909, -11.952], [0.542, 7.122, -11.951], [-4.739, 6.388, -11.847], [-3.266, 5.657, -11.848], [0.812, 3.609, -11.905], [-0.792, 4.422, -11.905], [-3.976, 11.01, -11.147], [-0.016, 9.062, -11.148], [-2.621, 3.711, -11.096], [-5.387, 8.332, -11.096], [-6.678, 5.732, -11.087], [-1.326, 6.311, -11.087], [-2.716, 8.957, -10.057], [-5.269, 3.104, -10.058], [1.167, 6.278, -10.05], [-1.146, 1.751, -10.05], [0.009, 4.015, -9.907], [-5.855, 7.273, -8.753], [-2.157, 4.771, -8.753], [2.01, 8.03, -8.549], [-5.965, 4.74, -8.352], [-2.052, 7.306, -8.353], [0.006, 4.015, -7.265], [-3.988, 12.017, -7.114], [-0.018, 8.052, -7.113], [-3.924, 4.144, -7.058], [-4.092, 7.9, -7.058], [-0.012, 10.074, -5.708], [-4.013, 6.022, -5.552], [-4.0, 9.995, -5.708], [-0.038, 2.036, -5.732], [0.04, 5.994, -5.731], [2.007, 6.02, -4.257], [-2.007, 2.007, -4.257], [-2.007, 6.02, -4.257], [-2.007, 10.033, -4.257], [-6.02, 6.02, -4.257], [2.007, 8.027, -2.838], [-2.007, 4.013, -2.838], [-2.007, 8.027, -2.838], [-6.02, 4.013, -2.838], [-6.02, 8.027, -2.838], [-4.013, 8.027, -1.419], [0.0, 0.0, -1.419], [0.0, 4.013, -1.419], [0.0, 8.027, -1.419], [-4.013, 4.013, -1.419], [-4.013, 10.033, 0.0], [0.0, 2.007, 0.0], [0.0, 6.02, 0.0], [0.0, 10.033, 0.0], [-4.013, 6.02, 0.0], [-2.007, 6.02, 1.419], [-2.007, 10.033, 1.419], [-6.02, 6.02, 1.419], [2.007, 6.02, 1.419], [-2.007, 2.007, 1.419], [-2.007, 8.027, 2.838], [-6.02, 4.013, 2.838], [-6.02, 8.027, 2.838], [2.007, 8.027, 2.838], [-2.007, 4.013, 2.838], [0.0, 4.013, 4.257], [0.0, 8.027, 4.257], [-4.013, 4.013, 4.257], [-4.013, 8.027, 4.257], [0.0, 0.0, 4.257], [0.017, 6.038, 5.678], [-0.036, 10.027, 5.683], [-3.969, 6.018, 5.661], [-4.085, 10.048, 5.654], [0.01, 1.99, 5.699], [-2.105, 10.066, 7.052], [-5.943, 6.057, 7.081], [-2.036, 1.907, 7.102], [-1.97, 6.001, 7.112], [1.983, 6.084, 7.151], [1.961, 4.046, 8.498], [-2.095, 8.067, 8.452], [-1.967, 3.93, 8.467], [-5.928, 4.054, 8.492], [2.019, 8.011, 8.752], [-0.003, 3.394, 9.884], [-0.25, 8.904, 9.82], [-3.925, 3.359, 9.805], [-4.058, 8.221, 9.933], [0.157, 0.713, 9.986], [-5.741, 4.165, 11.304], [1.097, 7.644, 11.352], [-0.043, 5.417, 11.357], [-4.574, 6.374, 11.414], [-2.893, 9.892, 11.435], [-1.901, 1.984, 11.478], [-3.063, 4.462, 12.495], [0.995, 2.513, 12.494], [-1.637, 7.228, 12.511], [-0.372, 9.837, 12.528], [3.71, 7.954, 12.507], [2.305, 5.175, 12.525], [0.222, 7.931, 13.291], [-4.902, 3.758, 13.286], [-1.155, 5.237, 13.282], [1.847, 7.145, 13.292], [-6.478, 4.609, 13.304], [0.436, 4.459, 13.309], [-3.518, 6.458, 13.311], [-5.129, 7.275, 13.322], [-2.253, 9.118, 13.357], [-3.854, 9.961, 13.361], [-0.9, 1.816, 13.383], [-2.504, 2.588, 13.419], [-2.191, 4.127, 14.399], [-2.502, 7.599, 14.4], [-3.838, 4.934, 14.398], [0.171, 2.95, 14.403], [-0.847, 6.78, 14.396], [-4.863, 8.785, 14.406], [1.51, 5.602, 14.406], [-6.206, 6.134, 14.41], [-1.177, 10.291, 14.424], [-3.521, 11.485, 14.42], [2.858, 8.288, 14.426], [0.462, 9.444, 14.432], [-5.683, 4.208, 15.292], [1.004, 7.52, 15.298], [-0.339, 4.881, 15.302], [-4.356, 6.85, 15.301], [-3.019, 9.544, 15.319], [-1.683, 2.186, 15.335], [3.674, 7.876, 16.491], [-0.345, 9.878, 16.49], [2.337, 5.188, 16.482], [-1.681, 7.201, 16.478], [0.996, 2.523, 16.482], [-3.014, 4.525, 16.482], [-2.499, 2.595, 17.369], [-6.505, 4.603, 17.353], [0.181, 7.941, 17.35], [-3.839, 9.953, 17.362], [-1.158, 5.272, 17.353], [-5.168, 7.273, 17.354], [-0.859, 1.779, 17.37], [-4.876, 3.786, 17.352], [1.816, 7.125, 17.352], [-2.201, 9.133, 17.362], [0.475, 4.456, 17.352], [-3.536, 6.458, 17.354], [0.474, 9.468, 18.444], [-3.536, 11.478, 18.442], [-0.86, 6.797, 18.436], [-4.875, 8.797, 18.439], [-2.199, 4.119, 18.44], [-6.213, 6.126, 18.439], [2.856, 8.28, 18.444], [-1.16, 10.288, 18.443], [1.517, 5.604, 18.437], [-2.496, 7.611, 18.437], [0.18, 2.932, 18.44], [-3.834, 4.934, 18.438], [-1.679, 2.186, 19.313], [-5.692, 4.193, 19.309], [0.998, 7.536, 19.308], [-3.018, 9.545, 19.309], [-0.341, 4.867, 19.307], [-4.352, 6.867, 19.307], [3.672, 7.874, 20.517], [-0.342, 9.878, 20.516], [2.334, 5.194, 20.512], [-1.68, 7.204, 20.512], [0.995, 2.521, 20.513], [-3.017, 4.525, 20.513], [-2.498, 2.593, 21.387], [-6.511, 4.6, 21.38], [0.18, 7.948, 21.384], [-3.832, 9.954, 21.385], [-1.162, 5.274, 21.379], [-5.171, 7.276, 21.38], [-0.864, 1.777, 21.387], [-4.876, 3.782, 21.384], [1.815, 7.13, 21.38], [-2.2, 9.138, 21.385], [0.475, 4.454, 21.38], [-3.535, 6.457, 21.379], [0.474, 9.469, 22.472], [-3.541, 11.477, 22.471], [-0.858, 6.8, 22.461], [-4.872, 8.8, 22.461], [-2.199, 4.115, 22.463], [-6.214, 6.124, 22.46], [2.858, 8.28, 22.471], [-1.158, 10.287, 22.472], [1.517, 5.606, 22.46], [-2.498, 7.616, 22.462], [0.175, 2.931, 22.462], [-3.838, 4.931, 22.462], [-1.678, 2.185, 23.343], [-5.702, 4.194, 23.336], [1.006, 7.535, 23.336], [-3.019, 9.546, 23.342], [-0.341, 4.867, 23.336], [-4.355, 6.866, 23.336]]}}, {"contact_face": "(001)", "contact_strains_percent": [4.3, -0.6], "area_angstrom2": 96.6, "formula": "B84Ge95Ru51", "electron_barrier_eV": 0.59, "hole_barrier_eV": 0.06, "interface_energy_J_per_m2": 1.54, "rough_electron_barriers_at_the_semiconductors_upper_and_lower_faces_from_the_field_in_its_middle_eV": [0.8, 0.39], "depth_of_the_deepest_atom_whose_bonding_differs_from_the_bulks_angstrom": 4.3, "k_mesh": [6, 2, 1], "largest_force_eV_per_angstrom": 0.068, "relaxation_settled": true, "thickest_mixed_layer_angstrom": 0.1, "contact_atoms": 135, "contact_atoms_over_3.6_angstrom_from_the_semiconductors": 80, "structure_from_the_learned_potential": {"lattice_angstrom": [[4.013, 4.013, 0.0], [-12.04, 12.04, 0.0], [2.045, -4.088, 35.311]], "species": ["Ru", "Ru", "Ru", "Ru", "Ru", "Ru", "Ru", "B", "B", "B", "B", "B", "B", "B", "B", "B", "B", "B", "B", "B", "B", "B", "B", "B", "B", "B", "B", "B", "B", "B", "B", "B", "B", "B", "B", "Ru", "Ru", "Ru", "Ru", "Ru", "Ru", "Ru", "Ge", "Ge", "Ge", "Ru", "Ge", "Ge", "Ru", "Ge", "Ge", "Ge", "Ge", "Ge", "Ge", "Ge", "Ge", "Ge", "Ge", "Ge", "Ge", "Ge", "Ge", "Ge", "Ge", "Ge", "Ge", "Ge", "Ge", "Ge", "Ge", "Ge", "Ge", "Ge", "Ge", "Ge", "Ge", "Ge", "Ge", "Ge", "Ge", "Ge", "Ge", "Ge", "Ge", "Ge", "Ge", "Ge", "Ge", "Ge", "Ge", "Ge", "Ge", "Ge", "Ge", "Ge", "Ge", "Ge", "Ge", "Ge", "Ge", "Ge", "Ge", "Ge", "Ge", "Ge", "Ge", "Ge", "Ge", "Ge", "Ge", "Ge", "Ge", "Ge", "Ge", "Ge", "Ge", "Ge", "Ge", "Ge", "Ge", "Ge", "Ge", "Ge", "Ge", "Ge", "Ge", "Ge", "Ge", "Ge", "Ge", "Ge", "Ge", "Ge", "Ge", "Ge", "Ge", "Ge", "Ge", "Ru", "Ru", "Ru", "Ru", "Ru", "Ru", "Ru", "Ru", "Ru", "Ru", "Ru", "Ru", "Ru", "Ru", "B", "B", "B", "B", "B", "B", "B", "B", "B", "B", "B", "B", "B", "B", "B", "B", "B", "B", "B", "B", "B", "B", "B", "B", "B", "B", "B", "B", "Ru", "Ru", "Ru", "Ru", "Ru", "Ru", "Ru", "Ru", "Ru", "Ru", "Ru", "Ru", "Ru", "Ru", "B", "B", "B", "B", "B", "B", "B", "B", "B", "B", "B", "B", "B", "B", "B", "B", "B", "B", "B", "B", "B", "B", "B", "B", "B", "B", "B", "B", "Ru", "Ru", "Ru", "Ru", "Ru", "Ru", "Ru"], "cartesian_positions_angstrom": [[-11.498, 12.493, -15.445], [-8.614, 11.917, -15.438], [-1.163, 5.628, -15.398], [-2.898, 10.77, -15.389], [1.699, 5.044, -15.393], [-4.037, 6.196, -15.365], [-5.755, 11.354, -15.367], [2.795, 3.352, -14.573], [-10.396, 10.822, -14.563], [-6.863, 13.025, -14.544], [-0.066, 3.948, -14.54], [-0.534, 2.116, -14.544], [0.619, 6.716, -14.531], [-4.668, 9.682, -14.518], [-2.275, 7.287, -14.518], [-9.74, 13.568, -14.548], [-7.524, 10.243, -14.528], [-1.78, 9.115, -14.513], [-8.007, 8.425, -14.511], [-2.908, 4.535, -14.498], [-5.159, 7.86, -14.491], [-8.877, 11.02, -13.522], [-7.716, 15.595, -13.521], [-8.395, 12.834, -13.503], [-0.92, 6.539, -13.468], [1.468, 4.115, -13.459], [-3.139, 9.861, -13.44], [0.772, 1.29, -13.454], [-4.248, 5.257, -13.416], [-3.809, 7.136, -13.425], [-6.676, 7.617, -13.421], [-1.387, 4.745, -13.423], [1.986, 5.923, -13.423], [-6.027, 10.48, -13.403], [-5.518, 12.278, -13.401], [-2.021, 8.2, -12.638], [-3.131, 3.562, -12.637], [-9.517, 14.493, -12.653], [-6.585, 13.952, -12.628], [-0.288, 3.029, -12.627], [-4.941, 8.811, -12.593], [-7.747, 9.331, -12.58], [-8.395, 11.774, -11.631], [-0.502, 5.651, -11.584], [-3.56, 10.831, -11.552], [1.79, 4.938, -11.508], [-4.062, 6.224, -11.489], [-11.752, 12.27, -11.506], [-5.9, 11.427, -11.47], [-6.24, 9.317, -10.398], [1.082, 2.856, -10.31], [-1.445, 2.614, -9.998], [-6.528, 13.8, -10.018], [-5.968, 6.02, -9.951], [-9.055, 13.409, -9.955], [-2.156, 6.145, -9.953], [-6.025, 11.703, -8.733], [2.004, 4.487, -8.637], [-2.029, 8.083, -8.531], [-9.979, 11.699, -8.489], [-6.023, 7.939, -8.443], [-2.039, 4.285, -8.407], [4.006, 4.017, -7.208], [-7.948, 11.855, -7.133], [-4.101, 11.987, -7.175], [0.045, 4.188, -7.101], [-4.002, 8.075, -7.076], [-0.048, 8.059, -7.073], [-8.023, 9.937, -5.662], [-8.034, 13.997, -5.759], [-4.018, 6.055, -5.671], [-4.017, 10.06, -5.666], [0.02, 2.044, -5.749], [-0.001, 6.092, -5.621], [-2.007, 10.033, -4.257], [-6.02, 10.033, -4.257], [2.007, 6.02, -4.257], [-2.007, 6.02, -4.257], [-6.02, 14.047, -4.257], [-10.033, 14.047, -4.257], [-6.02, 8.027, -2.838], [-6.02, 12.04, -2.838], [-2.007, 4.013, -2.838], [-2.007, 8.027, -2.838], [-10.033, 12.04, -2.838], [2.007, 4.013, -2.838], [0.0, 8.027, -1.419], [-4.013, 8.027, -1.419], [-8.027, 16.053, -1.419], [0.0, 4.013, -1.419], [-4.013, 12.04, -1.419], [-8.027, 12.04, -1.419], [-4.013, 6.02, 0.0], [-4.013, 10.033, 0.0], [0.0, 2.007, 0.0], [0.0, 6.02, 0.0], [-8.027, 10.033, 0.0], [-8.027, 14.047, 0.0], [2.007, 6.02, 1.419], [-2.007, 6.02, 1.419], [-6.02, 14.047, 1.419], [-10.033, 14.047, 1.419], [-2.007, 10.033, 1.419], [-6.02, 10.033, 1.419], [-2.007, 4.013, 2.838], [-2.007, 8.027, 2.838], [-10.033, 12.04, 2.838], [2.007, 4.013, 2.838], [-6.02, 8.027, 2.838], [-6.02, 12.04, 2.838], [-8.027, 16.053, 4.257], [0.0, 4.013, 4.257], [-4.013, 12.04, 4.257], [-8.027, 12.04, 4.257], [0.0, 8.027, 4.257], [-4.013, 8.027, 4.257], [-0.112, 1.994, 5.654], [0.004, 6.058, 5.756], [-8.081, 10.006, 5.629], [-8.04, 14.0, 5.686], [-4.023, 6.076, 5.801], [-3.897, 10.061, 5.718], [-6.014, 13.456, 7.058], [-6.002, 9.446, 6.803], [2.001, 5.966, 7.273], [-10.175, 13.938, 7.043], [-5.963, 6.918, 7.218], [-1.99, 6.122, 7.264], [-10.274, 11.659, 8.076], [1.662, 3.817, 8.678], [-1.672, 4.104, 8.699], [-5.893, 10.582, 8.957], [-7.956, 14.335, 9.419], [-8.315, 11.93, 9.412], [-0.346, 1.725, 9.782], [-2.383, 7.053, 9.672], [-8.047, 8.148, 9.721], [-5.18, 7.393, 9.702], [0.447, 6.493, 9.785], [0.007, 4.106, 10.625], [2.852, 3.67, 10.875], [-4.447, 9.733, 10.803], [-2.98, 4.703, 10.792], [-10.196, 11.071, 10.858], [-1.765, 9.228, 10.838], [-7.426, 10.285, 10.846], [-8.272, 13.03, 11.94], [-1.98, 2.147, 11.938], [-6.587, 7.774, 11.938], [-0.88, 6.687, 11.954], [-5.39, 12.393, 11.955], [-3.731, 7.216, 11.97], [0.865, 1.566, 11.98], [-9.394, 14.717, 12.745], [-0.218, 3.261, 12.709], [0.262, 4.995, 12.7], [-6.478, 14.126, 12.714], [-7.183, 11.291, 12.721], [-10.06, 11.919, 12.741], [-4.341, 10.687, 12.722], [-3.109, 3.803, 12.741], [-4.839, 8.925, 12.731], [-2.614, 5.547, 12.747], [-1.969, 8.365, 12.755], [-5.484, 6.101, 12.755], [3.135, 4.462, 12.804], [-7.675, 9.494, 12.789], [-8.032, 13.935, 13.84], [-8.514, 12.098, 13.834], [1.781, 5.224, 13.85], [-1.748, 3.037, 13.852], [1.13, 2.48, 13.862], [-1.088, 5.763, 13.853], [-5.673, 11.487, 13.843], [-9.204, 9.317, 13.849], [-6.344, 8.722, 13.848], [-0.61, 7.589, 13.864], [-11.387, 12.676, 13.871], [-3.488, 8.151, 13.863], [-6.829, 6.891, 13.856], [-3.964, 6.322, 13.872], [2.896, 3.552, 14.731], [-10.285, 11.0, 14.71], [0.02, 4.124, 14.709], [-1.718, 9.244, 14.719], [-2.856, 4.671, 14.723], [-4.583, 9.82, 14.702], [-7.434, 10.415, 14.708], [0.88, 1.544, 15.925], [-8.296, 13.008, 15.909], [-1.99, 2.11, 15.928], [-3.713, 7.247, 15.925], [-0.846, 6.683, 15.926], [-6.58, 7.82, 15.908], [-5.437, 12.418, 15.902], [3.129, 4.453, 16.783], [-10.058, 11.902, 16.765], [0.26, 5.017, 16.779], [-5.48, 6.146, 16.774], [-2.613, 5.579, 16.784], [-4.335, 10.736, 16.753], [-7.203, 11.32, 16.757], [-9.391, 14.68, 16.781], [-6.529, 14.103, 16.759], [-0.223, 3.21, 16.778], [-1.95, 8.349, 16.779], [-3.095, 3.771, 16.785], [-4.815, 8.922, 16.76], [-7.681, 9.503, 16.752], [1.126, 2.447, 17.87], [-8.05, 13.908, 17.858], [-1.748, 3.01, 17.88], [-3.476, 8.158, 17.867], [-0.606, 7.589, 17.873], [-6.34, 8.735, 17.841], [-9.205, 9.316, 17.838], [1.788, 5.216, 17.879], [-11.396, 12.67, 17.865], [-1.087, 5.776, 17.874], [-6.823, 6.915, 17.847], [-3.956, 6.349, 17.875], [-5.676, 11.508, 17.838], [-8.533, 12.094, 17.851], [2.897, 3.544, 18.73], [-10.294, 10.99, 18.709], [0.02, 4.112, 18.734], [-1.714, 9.258, 18.723], [-2.858, 4.677, 18.733], [-4.58, 9.835, 18.699], [-7.441, 10.405, 18.697]]}, "structure_relaxed_in_r2scan": {"lattice_angstrom": [[4.013, 4.013, 0.0], [-12.04, 12.04, 0.0], [2.024, -4.087, 35.272]], "species": ["Ru", "Ru", "Ru", "Ru", "Ru", "Ru", "Ru", "B", "B", "B", "B", "B", "B", "B", "B", "B", "B", "B", "B", "B", "B", "B", "B", "B", "B", "B", "B", "B", "B", "B", "B", "B", "B", "B", "B", "Ru", "Ru", "Ru", "Ru", "Ru", "Ru", "Ru", "Ge", "Ge", "Ge", "Ru", "Ge", "Ge", "Ru", "Ge", "Ge", "Ge", "Ge", "Ge", "Ge", "Ge", "Ge", "Ge", "Ge", "Ge", "Ge", "Ge", "Ge", "Ge", "Ge", "Ge", "Ge", "Ge", "Ge", "Ge", "Ge", "Ge", "Ge", "Ge", "Ge", "Ge", "Ge", "Ge", "Ge", "Ge", "Ge", "Ge", "Ge", "Ge", "Ge", "Ge", "Ge", "Ge", "Ge", "Ge", "Ge", "Ge", "Ge", "Ge", "Ge", "Ge", "Ge", "Ge", "Ge", "Ge", "Ge", "Ge", "Ge", "Ge", "Ge", "Ge", "Ge", "Ge", "Ge", "Ge", "Ge", "Ge", "Ge", "Ge", "Ge", "Ge", "Ge", "Ge", "Ge", "Ge", "Ge", "Ge", "Ge", "Ge", "Ge", "Ge", "Ge", "Ge", "Ge", "Ge", "Ge", "Ge", "Ge", "Ge", "Ge", "Ge", "Ge", "Ge", "Ge", "Ru", "Ru", "Ru", "Ru", "Ru", "Ru", "Ru", "Ru", "Ru", "Ru", "Ru", "Ru", "Ru", "Ru", "B", "B", "B", "B", "B", "B", "B", "B", "B", "B", "B", "B", "B", "B", "B", "B", "B", "B", "B", "B", "B", "B", "B", "B", "B", "B", "B", "B", "Ru", "Ru", "Ru", "Ru", "Ru", "Ru", "Ru", "Ru", "Ru", "Ru", "Ru", "Ru", "Ru", "Ru", "B", "B", "B", "B", "B", "B", "B", "B", "B", "B", "B", "B", "B", "B", "B", "B", "B", "B", "B", "B", "B", "B", "B", "B", "B", "B", "B", "B", "Ru", "Ru", "Ru", "Ru", "Ru", "Ru", "Ru"], "cartesian_positions_angstrom": [[-11.484, 12.501, -15.418], [-8.593, 11.926, -15.415], [-1.145, 5.652, -15.338], [-2.877, 10.778, -15.361], [1.712, 5.058, -15.374], [-4.011, 6.214, -15.313], [-5.747, 11.361, -15.367], [2.806, 3.36, -14.551], [-10.393, 10.823, -14.56], [-6.866, 13.024, -14.527], [-0.034, 3.966, -14.518], [-0.517, 2.123, -14.527], [0.655, 6.729, -14.494], [-4.659, 9.711, -14.506], [-2.237, 7.317, -14.472], [-9.724, 13.571, -14.521], [-7.511, 10.25, -14.524], [-1.752, 9.15, -14.464], [-8.005, 8.428, -14.506], [-2.883, 4.563, -14.464], [-5.143, 7.869, -14.471], [-8.877, 11.021, -13.525], [-7.702, 15.612, -13.511], [-8.394, 12.812, -13.448], [-0.884, 6.588, -13.423], [1.49, 4.136, -13.442], [-3.125, 9.876, -13.411], [0.799, 1.294, -13.429], [-4.218, 5.268, -13.347], [-3.766, 7.178, -13.407], [-6.66, 7.636, -13.397], [-1.367, 4.77, -13.381], [2.012, 5.934, -13.405], [-6.03, 10.489, -13.393], [-5.531, 12.281, -13.4], [-1.997, 8.243, -12.578], [-3.037, 3.578, -12.608], [-9.501, 14.513, -12.635], [-6.585, 13.97, -12.613], [-0.262, 3.03, -12.626], [-4.927, 8.824, -12.58], [-7.764, 9.337, -12.587], [-8.514, 11.638, -11.578], [-0.525, 5.669, -11.539], [-3.568, 10.873, -11.532], [1.799, 4.964, -11.483], [-4.121, 6.405, -11.445], [-11.753, 12.222, -11.494], [-5.926, 11.454, -11.451], [-6.18, 9.342, -10.363], [1.115, 2.904, -10.214], [-1.317, 2.542, -9.908], [-6.554, 13.682, -9.998], [-6.0, 5.987, -9.953], [-9.1, 13.379, -9.969], [-2.232, 6.096, -9.955], [-6.046, 11.589, -8.679], [2.018, 4.527, -8.571], [-2.052, 8.037, -8.533], [-10.027, 11.646, -8.513], [-6.024, 7.92, -8.424], [-2.051, 4.239, -8.405], [4.015, 4.002, -7.17], [-7.99, 11.857, -7.137], [-4.107, 11.981, -7.165], [0.019, 4.19, -7.083], [-4.007, 8.066, -7.058], [-0.059, 8.038, -7.074], [-8.029, 9.947, -5.659], [-8.04, 13.98, -5.748], [-4.021, 6.038, -5.674], [-4.016, 10.055, -5.658], [0.024, 2.044, -5.739], [-0.004, 6.09, -5.609], [-2.007, 10.033, -4.257], [-6.02, 10.033, -4.257], [2.007, 6.02, -4.257], [-2.007, 6.02, -4.257], [-6.02, 14.047, -4.257], [-10.033, 14.047, -4.257], [-6.02, 8.027, -2.838], [-6.02, 12.04, -2.838], [-2.007, 4.013, -2.838], [-2.007, 8.027, -2.838], [-10.033, 12.04, -2.838], [2.007, 4.013, -2.838], [0.0, 8.027, -1.419], [-4.013, 8.027, -1.419], [-8.027, 16.053, -1.419], [0.0, 4.013, -1.419], [-4.013, 12.04, -1.419], [-8.027, 12.04, -1.419], [-4.013, 6.02, 0.0], [-4.013, 10.033, 0.0], [0.0, 2.007, 0.0], [0.0, 6.02, 0.0], [-8.027, 10.033, 0.0], [-8.027, 14.047, 0.0], [2.007, 6.02, 1.419], [-2.007, 6.02, 1.419], [-6.02, 14.047, 1.419], [-10.033, 14.047, 1.419], [-2.007, 10.033, 1.419], [-6.02, 10.033, 1.419], [-2.007, 4.013, 2.838], [-2.007, 8.027, 2.838], [-10.033, 12.04, 2.838], [2.007, 4.013, 2.838], [-6.02, 8.027, 2.838], [-6.02, 12.04, 2.838], [-8.027, 16.053, 4.257], [0.0, 4.013, 4.257], [-4.013, 12.04, 4.257], [-8.027, 12.04, 4.257], [0.0, 8.027, 4.257], [-4.013, 8.027, 4.257], [-0.101, 1.984, 5.634], [0.031, 6.063, 5.76], [-8.082, 10.002, 5.603], [-8.037, 13.989, 5.709], [-4.012, 6.082, 5.789], [-3.882, 10.076, 5.726], [-5.966, 13.408, 7.048], [-5.997, 9.485, 6.766], [2.042, 5.917, 7.258], [-10.191, 13.921, 7.043], [-5.941, 6.949, 7.19], [-1.989, 6.048, 7.254], [-10.201, 11.614, 8.015], [1.626, 3.801, 8.674], [-1.644, 4.048, 8.694], [-5.976, 10.512, 8.968], [-7.975, 14.472, 9.296], [-8.344, 12.068, 9.429], [-0.328, 1.694, 9.827], [-2.344, 7.006, 9.701], [-8.147, 8.232, 9.723], [-5.203, 7.461, 9.728], [0.5, 6.457, 9.811], [0.006, 4.093, 10.632], [2.825, 3.628, 10.895], [-4.447, 9.813, 10.759], [-3.005, 4.684, 10.768], [-10.24, 11.098, 10.866], [-1.741, 9.258, 10.811], [-7.484, 10.37, 10.851], [-8.292, 13.051, 11.95], [-1.986, 2.126, 11.952], [-6.591, 7.824, 11.922], [-0.906, 6.687, 11.941], [-5.42, 12.444, 11.963], [-3.727, 7.248, 11.948], [0.893, 1.566, 12.006], [-9.402, 14.73, 12.775], [-0.219, 3.26, 12.706], [0.243, 4.995, 12.69], [-6.505, 14.153, 12.72], [-7.183, 11.342, 12.736], [-10.068, 11.93, 12.757], [-4.349, 10.731, 12.693], [-3.119, 3.793, 12.714], [-4.823, 8.966, 12.686], [-2.642, 5.538, 12.707], [-1.972, 8.386, 12.716], [-5.494, 6.127, 12.715], [3.122, 4.467, 12.806], [-7.68, 9.522, 12.779], [-8.04, 13.961, 13.856], [-8.524, 12.113, 13.845], [1.763, 5.221, 13.86], [-1.754, 3.046, 13.847], [1.117, 2.495, 13.878], [-1.112, 5.762, 13.835], [-5.681, 11.509, 13.834], [-9.21, 9.354, 13.848], [-6.337, 8.761, 13.82], [-0.622, 7.6, 13.844], [-11.401, 12.68, 13.886], [-3.492, 8.177, 13.836], [-6.834, 6.914, 13.825], [-3.972, 6.337, 13.843], [2.886, 3.568, 14.753], [-10.285, 11.015, 14.724], [-0.008, 4.14, 14.712], [-1.727, 9.266, 14.685], [-2.887, 4.679, 14.701], [-4.573, 9.847, 14.678], [-7.434, 10.433, 14.706], [0.882, 1.562, 15.937], [-8.302, 13.028, 15.914], [-1.989, 2.123, 15.928], [-3.715, 7.26, 15.897], [-0.845, 6.694, 15.912], [-6.587, 7.836, 15.883], [-5.45, 12.429, 15.894], [3.131, 4.482, 16.791], [-10.06, 11.928, 16.766], [0.258, 5.036, 16.773], [-5.485, 6.165, 16.744], [-2.618, 5.598, 16.757], [-4.342, 10.755, 16.729], [-7.208, 11.342, 16.746], [-9.396, 14.69, 16.787], [-6.533, 14.111, 16.754], [-0.227, 3.222, 16.778], [-1.957, 8.359, 16.75], [-3.1, 3.779, 16.77], [-4.821, 8.931, 16.728], [-7.688, 9.508, 16.735], [1.124, 2.475, 17.874], [-8.052, 13.935, 17.854], [-1.755, 3.037, 17.879], [-3.482, 8.177, 17.838], [-0.614, 7.612, 17.853], [-6.347, 8.755, 17.817], [-9.207, 9.337, 17.822], [1.784, 5.226, 17.881], [-11.395, 12.68, 17.872], [-1.094, 5.784, 17.856], [-6.832, 6.921, 17.819], [-3.966, 6.355, 17.846], [-5.681, 11.511, 17.82], [-8.538, 12.098, 17.844], [2.903, 3.562, 18.736], [-10.287, 10.999, 18.705], [0.017, 4.135, 18.735], [-1.729, 9.275, 18.694], [-2.869, 4.705, 18.714], [-4.592, 9.848, 18.673], [-7.44, 10.416, 18.681]]}}], "notes_on_the_results": {"notes": ["the chemical potentials given are in the middle of the range that the two crystals allow; the search could add or remove atoms at those, as if from a reservoir, and the interface energy includes what that gained; had the two crystals been their only source, with pure elements left over, the same cells would give about 1.7 J/m², or less if those elements reacted in turn", "at hole barriers under 0.02 eV the Fermi level is inside r²SCAN's own valence band, whose holes may hold the barrier up"]}, "run_times": ["structure search with the learned potential PET-MAD, 7 runs (125 to 230 atoms): 742 to 1,709 s each on 16 vCPUs (AMD EPYC).", "r²SCAN relaxation in our DFT code, 3 runs (200 to 230 atoms): 308 to 553 s each on 16 vCPUs (AMD EPYC, Intel Xeon).", "r²SCAN single point in our DFT code (200 atoms): 202 s on 60 vCPUs (AMD EPYC).", "r²SCAN single point in our DFT code, 2 runs (225 to 230 atoms): 164 to 183 s each on 60 vCPUs (AMD EPYC)."]}